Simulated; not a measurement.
{"formula": "CaPb(CO3)2", "space_group": "R-3", "property": "effective masses", "method": {"name": "r²SCAN without spin–orbit coupling or phonons, as the bare bands' conductivity masses, averaged over each edge's carriers at 300 K", "program": "The DFT code and BoltzTraP2 26.3.1"}, "notes": ["A carrier's mass is the harmonic mean over directions.", "The distance to the next band is the least at one k-point, among the states within 0.1 eV of the edge.", "Spin–orbit coupling on its heavy atoms can change the masses markedly.", "Coordinates of k are in the reciprocal axes of the conventional cell.", "The remaining notes are on the crystal's structure and ground state.", "The gap in r²SCAN is typically 20 to 30% too narrow, by our tests.", "With spin–orbit coupling a gap in r²SCAN is usually too narrow, so it needn't be nearer the real one than the gap without."], "caution": "Some of these results are doubtful; see the notes after them.", "values": {"electron_mass_mₑ": 1.5, "electron_masses_by_direction_mₑ": {"in the ab plane": 1.1, "along c": 12}, "electron_density_of_states_mass_mₑ": 4.7, "effective_density_of_conduction_states_at_300_K_per_cm3": 2.6e+20, "conduction_bottom_at": "zone-boundary point k = (0.5, 0, 0.5)", "distance_to_the_next_conduction_band_eV": 0.78, "hole_mass_mₑ": 5.1, "hole_masses_by_direction_mₑ": {"in the ab plane": 3.7, "along c": 22}, "hole_density_of_states_mass_mₑ": 15, "effective_density_of_valence_states_at_300_K_per_cm3": 1.4e+21, "valence_top_at": "near k = (0.11, 0.17, 0.54)", "distance_to_the_next_valence_band_eV": 0.44}, "structure": {"cell": {"a": 5.15, "c": 17.542}, "sites": [["Ca", "3a", 0, 0, 0], ["Pb", "3b", 0, 0, 0.5], ["C", "6c", 0, 0, 0.2531], ["O", "18f", 0.0371, 0.2663, 0.7473]], "relaxed_in": "r²SCAN", "starting_structure": "a calculated one, made by putting other elements into a structure from the Materials Project or the Crystallography Open Database and relaxing it with the learned potential PET-OMat"}, "ground_state": {"method": "r²SCAN", "program": "dft", "energy_above_hull_meV_per_atom": 10, "magnetic_order": "none"}, "notes_on_the_results": {"on_the_method": {"known_error": "We have no test on bands as narrow as its holes', whose masses depend strongly on the functional, and whose real carriers often hop as small polarons."}}, "run_times": {"this_property": ["r²SCAN single point with band energies, 2 runs (10 atoms, 81 k-points): 5 s (bands at 1 k-point) and 12 s (bands at 78 k-points) on 4 vCPUs (Intel Xeon).", "r²SCAN single point with band energies, 4 runs (10 atoms, 81 k-points): from 7 s (bands at 262 k-points) to 12 s (bands at 320 k-points) on 16 vCPUs (Intel Xeon), summing to 35 s.", "BoltzTraP2, band interpolation and Boltzmann transport (10 atoms, 3 bands, 583 irreducible k-points): 11 s on 4 vCPUs (Intel Xeon).", "Together these used 11 vCPU-minutes."]}}